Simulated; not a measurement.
{"formula": "TbOs2Si2", "space_group": "I4/mmm", "property": "electric field gradients and quadrupole couplings", "method": {"name": "r²SCAN", "program": "our DFT code", "known_error": "These runs use's own PAW data, which differ from the ground state's."}, "notes": ["The gradients are for atoms at rest. Vzz is the tensor's principal value of largest size. A coupling is the size of eQVzz/h, for the isotope's tabulated quadrupole moment Q (Stone, IAEA, INDC(NDS)-0833, 2021).", "Spin–orbit coupling is left out, which can move the gradients at and beside Os. In our tests it moved some heavy elements' by next to nothing, and Bi's in Bi₂Se₃ by over half.", "We haven't compared a gradient at Os with measurement, so the known error doesn't cover it.", "In our tests on five metals of lanthanides with 4f in the core, each relaxed in both codes, our DFT code's and VASP's gradients at atoms other than the lanthanide and Pt differed by up to a quarter, and small ones and their asymmetries by more.", "Any hyperfine field from the 4f moments of Tb is left out.", "The remaining notes are on the crystal's structure and ground state.", "Tb is calculated as trivalent, with its 4f electrons held in the core, so their moment and levels are left out. Its PAW file is pslibrary's, regenerated with an added f projector that was set by agreement with VASP.", "The ground state's values with spin–orbit coupling are our DFT code's without it, plus the changes that VASP finds in r²SCAN, since our DFT code can't add it with our PAW files that hold 4f electrons in the core."], "caution": "Some of these results are doubtful; see the notes after them.", "values": {"sites": {"Tb": {"Vzz_1e21_V_per_m2": null}, "Os": {"Vzz_1e21_V_per_m2": 17.9, "asymmetry": 0.0, "Vzz_axis": "along c", "isotope": "189Os", "quadrupole_coupling_size_MHz": 373, "highest_NQR_line_MHz": 187}, "Si": {"Vzz_1e21_V_per_m2": 1.92, "asymmetry": 0.0}}}, "structure": {"cell": {"a": 4.166, "c": 9.625}, "sites": [["Tb", "2a", 0, 0, 0], ["Os", "4d", 0, 0.5, 0.25], ["Si", "4e", 0, 0, 0.3701]], "relaxed_in": "r²SCAN", "starting_structure": "a measured one from the Crystallography Open Database"}, "ground_state": {"method": "r²SCAN", "program": "our DFT code", "energy_above_hull_meV_per_atom": 0, "magnetic_order_without_4f_moments": "none"}, "notes_on_the_results": {"notes": ["In 10²¹ V/m², Vzz comes out as −19.8 (asymmetry 0.00) at Tb. That isn't given as a value, since the 4f electrons are frozen as a round shell, which leaves out their own gradient.", "By Löwdin's projections in our DFT code, Os's d orbitals hold 7.27 electrons, and dxy + dx²−y² − (dxz + dyz)/2 − dz² is −0.18, with z along the axis of Vzz. These counts move charge from anions to cations, so they compare only between sites with like neighbours, and to about 0.03 electron. A positive imbalance makes Vzz more positive, but uneven p orbitals, which aren't counted, often outweigh it.", "At Si, a coarser mesh of k-points may change the gradient by up to a quarter, or by 0.04 × 10²¹ V/m² where it is small."]}, "run_times": {"this_property": ["Our DFT code, r²SCAN single point with electric field gradients (5 atoms, 4,800 k-points): 70 s on 4 vCPUs (Intel Xeon).", "Our DFT code, r²SCAN single point with electric field gradients on a coarser k-mesh as a check (5 atoms, 2,304 k-points): 26 s on 4 vCPUs (Intel Xeon).", "Our DFT code, r²SCAN single point (5 atoms, 1,125 k-points): 9 s on 4 vCPUs (AMD EPYC).", "Together these used 7.0 vCPU-minutes."]}}